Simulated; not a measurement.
{"conductor": "Ir (fcc)", "space_group": "Fm-3m (225)", "shape": "a free-standing wire along [110]", "atoms_in_the_bare_cut's_repeat": "Ir6", "nominal_diameter_nm_at_r²SCAN's_lattice": 0.63, "series": ["The wires of Ir (fcc) along [110]"], "about": "The ballistic conductance counts the channels that are open along the current, with the atoms at rest. It's the most that this perfect periodic structure could pass, with ideal contacts, and isn't a resistivity: a real line conducts far less once it's longer than a mean free path, and roughness can scatter its surface's states most.", "method": "Plane-wave PAW DFT in VASP, in r²SCAN, PBEsol, RPBE and PBEsol+SOC, at 450 eV, with the datasets Ir, about 11 Å of vacuum and no dipole correction. The structure is r²SCAN's, and in PBEsol and RPBE it's scaled evenly to that method's own bulk volume, without being relaxed again. PBEsol+SOC adds spin–orbit coupling to PBEsol's converged potential, without further self-consistency. The self-consistent run, which gives the work function, has a Gaussian smearing of 0.06 eV, and k-points that span 60 Å or more. In its fixed potential we took the bands and their slopes at 93 k-points in r²SCAN, on a mesh that is 4 times as fine near the Fermi level. Our own script then continued each level linearly across its cell of that mesh, found the chemical potential at 300 K, and averaged the number of open channels over the electrons' energies. The bulk's values are calculated likewise, along the same direction. The nominal diameter and cross-section are those of a cylinder that holds the conductor's atoms at the bulk's mean volume for an atom. The excess energy is at 0 K, over as much of the bulk crystal as its atoms make. 1 fΩ m² is 10⁻¹⁵ Ω m², and one quantum is 77.5 µS.", "structure_found_by": "Of the round cuts of about this diameter through the crystal, we took the one that breaks the fewest bonds for its girth, by a count of bonds and not by DFT. It keeps r²SCAN's bulk lattice along its axis, in the shortest repeat. PBEsol relaxed all its atoms, both as cut and from a shaken start with no symmetry. The shaken one ended no lower, to within 4 meV, so r²SCAN then relaxed the other. Longer repeats and other packings weren't searched, so it needn't be the lowest form, and a real wire might reconstruct or break up. r²SCAN's relaxation has 0.1 eV of smearing, and k-points that span 40 Å or more. With those it also tried a start with parallel moments and one with mixed signs. The cell is 0.100 eV lower with moments, so it was relaxed again with them, and the other methods start from those. Each method's final run also started from larger moments, whose state is taken, with no further relaxation, if it's over 3 meV lower. r²SCAN was also searched again with its final run's settings, from parallel and mixed moments, and the lowest settled state is taken if it's over 3 meV lower, in that method alone and with no further relaxation. Another magnetic order may be lower still.", "tests": "Our sums gave free electrons' exact conductance within 1% in one, two and three dimensions, but they can miscount at a node or a small gap, usually upwards, unless the mesh there is very fine. Several metals' bulk conductances are within about 1% of those that a second code, our DFT code, gave by another method, and CoSi's and CuAl2's within 3%. A finer mesh moved most tested bulks' by at most about 1%. In six wires, of Cu, Ru, Mo, NiAl, CoSi and NbAs, a cutoff of 600 eV, 5 Å more vacuum or denser k-points in the self-consistent run moved r²SCAN's conductance by at most 1.3%, its excess energy by 0.2% and its work function by 0.09 eV (2%). Two other settings matter more. ", "lab_check": "The conductance hasn't been checked against measurements. The work functions missed our check, on 24 clean faces of ten elements, in films of 1.5 nm or more, against Derry, Kern and Worth's recommended values (as arXiv:1902.07811 quotes them). On average r²SCAN's were 0.28 eV (5.9%) off, PBEsol's 0.20 eV (4.2%) and RPBE's 0.41 eV (8.7%), mostly too low, where our mark was 5%. Their changes between faces were 38 to 43% off, against a mark of 35%, though about 89% had the right sign.", "doubts": ["Some of these results are doubtful; see the notes after them."], "results": {"r²SCAN": {"ballistic_conductance_along": {"[110]": {"in_quanta_of_2e2_over_h": 7.76, "per_area_of_the_cross_section_per_fOhm_m2": 1.91, "the_bulk's_per_fOhm_m2": 2.01, "over_the_bulk's": 0.952, "quanta_with_the_chemical_potential_shifted_by_eV": {"-0.2": 6.36, "-0.1": 6.93, "+0.1": 7.33, "+0.2": 6.96}, "percent_in_the_up_spin": 38, "conductivity_over_the_bulk's_if_all_states_had_one_lifetime": 0.634}}, "density_of_states_at_the_chemical_potential_per_eV_and_atom_of_the_conductor": 1.1, "the_bulk's_density_of_states": 0.876, "work_function_eV": 5.15, "excess_energy_eV_per_atom": 1.708, "excess_energy_per_nominal_surface_J_m2": 3.03, "moments_in_the_atoms'_spheres_muB": {"least": 0.2, "most": 0.65, "sum": 2.52}}, "PBEsol": {"lengths_scaled_by": 0.9951, "ballistic_conductance_along": {"[110]": {"in_quanta_of_2e2_over_h": 9.73, "per_area_of_the_cross_section_per_fOhm_m2": 2.42, "the_bulk's_per_fOhm_m2": 2.04, "over_the_bulk's": 1.18, "quanta_with_the_chemical_potential_shifted_by_eV": {"-0.2": 9.78, "-0.1": 10.0, "+0.1": 7.34, "+0.2": 6.82}, "conductivity_over_the_bulk's_if_all_states_had_one_lifetime": 0.562}}, "density_of_states_at_the_chemical_potential_per_eV_and_atom_of_the_conductor": 2.27, "the_bulk's_density_of_states": 0.895, "work_function_eV": 5.28, "excess_energy_eV_per_atom": 1.834, "excess_energy_per_nominal_surface_J_m2": 3.29, "moments_in_the_atoms'_spheres_muB": "none"}, "RPBE": {"lengths_scaled_by": 1.0091, "ballistic_conductance_along": {"[110]": {"in_quanta_of_2e2_over_h": 8.07, "per_area_of_the_cross_section_per_fOhm_m2": 1.95, "the_bulk's_per_fOhm_m2": 1.99, "over_the_bulk's": 0.979, "quanta_with_the_chemical_potential_shifted_by_eV": {"-0.2": 8.4, "-0.1": 8.21, "+0.1": 8.31, "+0.2": 6.63}, "percent_in_the_up_spin": 38, "conductivity_over_the_bulk's_if_all_states_had_one_lifetime": 0.587}}, "density_of_states_at_the_chemical_potential_per_eV_and_atom_of_the_conductor": 1.46, "the_bulk's_density_of_states": 0.967, "work_function_eV": 5.0, "excess_energy_eV_per_atom": 1.454, "excess_energy_per_nominal_surface_J_m2": 2.53, "moments_in_the_atoms'_spheres_muB": {"least": 0.17, "most": 0.47, "sum": 1.92}}, "PBEsol+SOC": {"lengths_scaled_by": 0.9951, "ballistic_conductance_along": {"[110]": {"in_quanta_of_2e2_over_h": 6.76, "per_area_of_the_cross_section_per_fOhm_m2": 1.68, "the_bulk's_per_fOhm_m2": 1.94, "over_the_bulk's": 0.865, "quanta_with_the_chemical_potential_shifted_by_eV": {"-0.2": 7.14, "-0.1": 5.66, "+0.1": 6.16, "+0.2": 6.59}, "conductivity_over_the_bulk's_if_all_states_had_one_lifetime": 0.428}}, "density_of_states_at_the_chemical_potential_per_eV_and_atom_of_the_conductor": 1.86, "the_bulk's_density_of_states": 0.91}}, "agreement_on_the_conductance_per_area": {"[110]": {"range_across_methods_as_percent_of_their_mean": 37, "it_is": "above the bulk's in some methods, and below it in others"}}, "inside_the_wire": {"about": "In r²SCAN. The shares of the conductance along [110] weigh each state by its projections on the atoms' spheres, which favour d orbitals.", "a_bond_joins_atoms_of_the_ideal_cut_within_A": 3.27, "percent_of_the_bulk's_bonds_lost": 39, "mean_change_in_a_bond's_length_percent": -2.9, "widest_distance_across_between_nuclei_A": 5.5, "percent_of_atoms_that_lost_a_bond": 100, "percent_of_the_conductance_on_those": 100}, "structure_in_r²SCAN": {"repeat_A": [[2.724, 0.0, 0.0]], "currents'_directions": {"[110]": [1.0, 0.0, 0.0]}, "atoms_A": [["Ir", 0.0, 3.883, 6.154], ["Ir", 1.362, 4.567, 8.482], ["Ir", 0.0, 2.379, 8.366], ["Ir", 1.362, 1.677, 6.314], ["Ir", 1.362, 6.071, 6.269], ["Ir", 0.0, 6.773, 8.322]], "their_moments_muB": [0.64, 0.64, 0.42, 0.2, 0.42, 0.2]}, "notes_on_the_results": {"doubts": ["The density hadn't fully settled in the relaxation's last step, so the structure and the moments that are listed with it are less sure.", "It has moments in r²SCAN, unlike the bulk in these runs. r²SCAN tends to overestimate a metal's moments, so they may be too large or spurious.", "The methods differ by over half on the largest moment, which is part of their spread."]}, "run_times": ["r²SCAN relaxation of a bulk crystal, in VASP, 2 runs (1 atoms): 13 to 29 s each on 16 vCPUs (AMD EPYC).", "r²SCAN bands of a bulk crystal, in VASP (1 atoms): 200 s on 16 vCPUs (AMD EPYC).", "PBEsol relaxation of a bulk crystal, in VASP, 2 runs (1 atoms): 6 to 26 s each on 16 vCPUs (AMD EPYC).", "PBEsol bands of a bulk crystal, in VASP (1 atoms): 95 s on 16 vCPUs (AMD EPYC).", "RPBE relaxation of a bulk crystal, in VASP, 2 runs (1 atoms): 7 to 15 s each on 16 vCPUs (AMD EPYC).", "RPBE bands of a bulk crystal, in VASP (1 atoms): 379 s on 16 vCPUs (AMD EPYC).", "PBEsol bands with spin–orbit coupling of a bulk crystal, in VASP (1 atoms): 740 s on 16 vCPUs (AMD EPYC).", "PBEsol relaxation of a wire, in VASP, 2 runs (6 atoms): 52 to 79 s each on 16 vCPUs (AMD EPYC, Intel Xeon).", "r²SCAN relaxation of a wire, in VASP, 2 runs (6 atoms): 137 to 216 s each on 16 vCPUs (AMD EPYC, Intel Xeon).", "r²SCAN single point of a wire, in VASP, 5 runs (6 atoms): 159 to 1,144 s each on 16 vCPUs (AMD EPYC, Intel Xeon).", "r²SCAN relaxation of a wire, in VASP, which ended unfinished (6 atoms): 539 s on 16 vCPUs (AMD EPYC).", "r²SCAN bands of a wire, in VASP (6 atoms): 585 s on 16 vCPUs (AMD EPYC).", "r²SCAN single point of a bulk crystal, in VASP (1 atoms): 60 s on 16 vCPUs (AMD EPYC).", "PBEsol bands of a wire, in VASP (6 atoms): 435 s on 16 vCPUs (AMD EPYC).", "PBEsol single point of a wire, in VASP (6 atoms): 87 s on 16 vCPUs (AMD EPYC).", "PBEsol single point of a bulk crystal, in VASP (1 atoms): 30 s on 16 vCPUs (AMD EPYC).", "RPBE bands of a wire, in VASP (6 atoms): 358 s on 16 vCPUs (AMD EPYC).", "RPBE single point of a wire, in VASP (6 atoms): 68 s on 16 vCPUs (AMD EPYC).", "RPBE single point of a bulk crystal, in VASP (1 atoms): 32 s on 16 vCPUs (AMD EPYC).", "PBEsol bands with spin–orbit coupling of a wire, in VASP (6 atoms): 512 s on 16 vCPUs (AMD EPYC)."]}